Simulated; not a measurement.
{"formula": "BaLa2MnSe5", "space_group": "I4/mcm", "property": "relaxed structure and formation energy", "method": {"name": "r²SCAN+rVV10", "program": "dft", "known_error": "On compounds with a large volume per atom in our tests, it missed measured formation enthalpies by 0.06 eV per atom and volumes by 1.7% on average. Its competing phases and elements may have used any of our builds. Put on one zero, their energies agreed within 0.13 meV per atom in nine of ten, but about one magnetic run in fifty ended in another state."}, "notes": ["A learned potential took the relaxation's first steps, and DFT finished it. No distortion of lower symmetry was looked for, except any that an order of spins or orbitals brings, so the crystal may be unstable against one.", "The hull is built from a list of measured and predicted phases of these elements, in the same method. Most of those were relaxed by a learned potential and then loosely by DFT, which in a few left the potential's cell as it was.", "In our tests the cohesive energies of 22 transition metals missed by 0.4 eV per atom on average, and a compound carries its elements' errors in proportion.", "A label such as Se1 counts that element's sites, in the structure's order.", "Our list of phases has no other structure of this formula, so none was compared.", "Without a U, the gap in r²SCAN+rVV10 of a compound with moments on an open d shell can be several times too narrow.", "r²SCAN+rVV10 can choose the wrong magnetic order, or give one to a crystal that really has none."], "structure": {"cell": {"a": 8.274, "c": 14.383}, "sites": [["Ba", "4a", 0, 0, 0.25], ["La", "8h", 0.1591, 0.6591, 0], ["Mn", "4b", 0, 0.5, 0.25], ["Se", "4c", 0, 0, 0], ["Se", "16l", 0.1545, 0.6545, 0.3642]], "relaxed_in": "r²SCAN+rVV10", "before_relaxation": {"source": "a guess, made by putting other elements into another crystal's structure, and relaxing or resizing it with learned potentials", "space_group": "I4/mcm", "cell": {"a": 8.341, "c": 14.477}, "sites": [["Ba", "4a", 0, 0, 0.25], ["La", "8h", 0.1601, 0.6601, 0], ["Mn", "4b", 0, 0.5, 0.25], ["Se", "4c", 0, 0, 0], ["Se", "16l", 0.1536, 0.6536, 0.3649]]}}, "values": {"formation_energy_eV_per_atom": -2.065, "energy_above_hull_meV_per_atom": 0, "cohesive_energy_eV_per_atom": 5.14, "band_gap_eV": 1.31, "gap_is_direct": true, "least_direct_gap_eV": 1.31, "density_g_per_cm3": 5.83, "volume_Å3_per_atom": 27.35, "magnetic_order": "antiferromagnetic", "kind_of_order_is_decided_in_this_method": true, "net_moment_μB_per_formula_unit": 0.0, "dimensions_of_bonding": 3, "is_polar": false, "nearest_neighbours_Å": {"Mn–Se": 2.44, "La–Se": 2.93, "Ba–Se": 3.54}, "neighbours": {"Ba": "10 Se (8 at 3.54 and 2 at 3.60 Å)", "La": "8 Se (2 at 2.93, 2 at 3.11 and 4 at 3.25 Å) and 1 La at 3.72 Å", "Mn": "4 Se at 2.44 Å [MnSe₄ tetrahedron, angles 95 to 117°]", "Se1": "4 La at 3.11 Å and 2 Ba at 3.60 Å", "Se2": "1 Mn at 2.44 Å, 3 La (1 at 2.93 and 2 at 3.25 Å) and 2 Ba at 3.54 Å"}, "lowest_mixture_of_other_formulas": [{"formula": "BaLa2Se4", "space_group": "I-42d", "share_of_atoms": 0.778, "formation_energy_eV_per_atom": -2.383, "structure_is_from": "the Materials Project"}, {"formula": "MnSe", "space_group": "P6_3/mmc", "share_of_atoms": 0.222, "formation_energy_eV_per_atom": -0.93, "structure_is_from": "the Materials Project"}], "energy_above_that_mixture_meV_per_atom": -5}, "notes_on_the_results": {"notes": ["Through its 10 Se, Ba shares faces with 8 La, edges with 4 Ba and 4 Mn, and corners with 2 Ba and 8 La. Through its 8 Se, La shares faces with 4 Ba and 5 La, edges with 2 Mn, and corners with 4 Ba, 2 La and 2 Mn. Through its 4 Se, Mn shares edges with 4 Ba and 4 La, and corners with 4 La.", "The formation energy is relative to bcc Ba, double hcp La, antiferromagnetic δ-Mn (lower in r²SCAN+rVV10 than its usual form) and trigonal Se.", "The relaxed crystal is itself among the listed phases, one built by analogy with a form of BaLa₂MnS₅.", "The band gap is direct, at the zone-boundary point k = (0, 0, 1). Here k is in the reciprocal axes of the conventional cell."]}, "run_times": {"relaxation_and_ground_state": ["The learned potential PET-OMat, first guess at the structure, which DFT may not use (18 atoms): 10 s on 4 vCPUs (AMD EPYC).", "r²SCAN+rVV10 single point, 4 runs (18 atoms, spin-polarised): from 15 s (16 k-points, light settings) to 23 s (32 k-points, light settings) on 4 vCPUs (AMD EPYC), summing to 77 s.", "r²SCAN+rVV10 single point, 7 runs (spin-polarised): from 11 s (36 atoms, 8 k-points, light settings) to 19 s (18 atoms, 75 k-points) on 16 vCPUs (AMD EPYC), summing to 1.7 min.", "r²SCAN+rVV10 relaxation (18 atoms, 3×3×3 k-mesh, spin-polarised, 5 steps): 15 s on 16 vCPUs (AMD EPYC).", "r²SCAN+rVV10 single point with band energies, 2 runs (18 atoms, 75 k-points, spin-polarised): 33 s (bands at 14 k-points) and 56 s (bands at 38 k-points) on 16 vCPUs (AMD EPYC).", "Together these used 61 vCPU-minutes."]}}